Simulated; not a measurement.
{"formula": "Ca3EuPt2Si6", "space_group": "P6/mmm", "property": "orbital make-up of the electronic states", "method": {"name": "r²SCAN, with Löwdin's projections of the states", "program": "our DFT code", "known_error": "In our tests on 61 crystals, our DFT code and VASP agreed within 0.05 eV on a centre and 1 point on a share nine times in ten, but another choice of orbitals often changes a share by 10 to 60% of itself, and typically moves a centre by 0.1 eV, or by 0.3 for an early metal's d and 0.7 for a metal's p."}, "notes": ["Our DFT code projects the states on free atoms' orbitals, made orthogonal by Löwdin's method, and our own script averages over energy, so counts and shares are approximate.", "A shell's centre is the mean energy of the middle 80% of its filled states, over all its element's atoms, and its marks are the means around their 10% and 90% points. Its count includes its share of the bonds, so a formally empty shell has one too.", "Energies are from the Fermi level, and states are counted down to −12 eV, or −17 for Eu 5d and Si 3p. A shell may have gaps between its marks, so its centre is a mean and needn't be a level. Weight in a distant band can pull a mark far out, and the centre too.", "Densities of states are of both spins, and are converged to about 5%, except beside narrow peaks and in dips. Those at the Fermi level are averaged over about 0.1 eV, so beside a steep edge they take in its tail.", "The rest of the states lies in shells that aren't named, such as most elements' outer s, or in no orbital, as between the atoms. Most metals' empty p shells aren't projected on, so their neighbours' counts and shares take in part of that weight.", "The empty d shell of Ca is projected on for the shares, and not for the counts.", "The d shells of Ca and Eu are wide enough to take in part of the neighbours' states, so their weight in the filled states and at the Fermi level can be too high.", "These states are calculated without spin–orbit coupling, which would split Eu 4f and Pt 5d.", "The remaining notes are on the crystal's structure and ground state.", "r²SCAN puts Eu's filled 4f levels too high, which narrows the gap of a compound of divalent Eu or closes it, and its volume can be 5% too small. It also binds trivalent Eu too weakly, by about 0.6 eV for each Eu atom beyond its usual error, in our test against measurement.", "r²SCAN can choose the wrong magnetic order in a metal."], "structure": {"cell": {"a": 8.194, "c": 4.268}, "sites": [["Ca", "3f", 0.5, 0, 0], ["Eu", "1a", 0, 0, 0], ["Pt", "2d", "1/3", "2/3", 0.5], ["Si", "6m", 0.1665, 0.333, 0.5]], "relaxed_in": "r²SCAN", "starting_structure": "a calculated one, made by putting other elements into a structure from the Materials Project or the Crystallography Open Database and relaxing it with the learned potential PET-OMat"}, "values": {"filled_shells": {"Eu 5d": {"electrons_per_atom": 2.0, "centre_eV": -3.27, "lower_mark_eV": -9.4, "upper_mark_eV": -0.5}, "Eu 4f": {"electrons_per_atom": 6.7, "centre_eV": -0.37, "lower_mark_eV": -0.6, "upper_mark_eV": -0.2}, "Pt 5d": {"electrons_per_atom": 9.2, "centre_eV": -3.57, "lower_mark_eV": -5.2, "upper_mark_eV": -1.7}, "Si 3p": {"electrons_per_atom": 3.1, "centre_eV": -3.09, "lower_mark_eV": -6.9, "upper_mark_eV": -0.7}}, "states_at_the_fermi_level_per_eV_per_atom": 0.24, "mean_states_per_eV_per_atom_in_ranges_from_the_fermi_level": {"−1.5 to 0 eV": 0.86, "−0.3 to 0 eV": 0.71, "0 to 0.3 eV": 0.22, "0 to 1.5 eV": 0.29}, "shares_at_the_fermi_level_percent": {"Si 3p": 39, "Eu 4f": 25, "Ca 3d": 13, "Pt 5d": 7, "Eu 5d": 6, "the rest": 10}, "states_at_the_fermi_level_per_eV_per_atom_of_its_element": {"Ca 3d": 0.13, "Eu 5d": 0.16, "Eu 4f": 0.72, "Pt 5d": 0.099, "Si 3p": 0.19}}, "ground_state": {"method": "r²SCAN", "program": "our DFT code", "energy_above_hull_meV_per_atom": 0, "magnetic_order": "antiferromagnetic"}, "notes_on_the_results": {"notes": ["Within 1.5 eV of the Fermi level the density of states, per eV and atom and averaged over about 0.1 eV, is highest (2.23) at −0.35 eV. It stays above half of that from −0.53 to −0.23 eV. Within 1.5 eV of the Fermi level it is lowest (0.20) at +0.15 eV."]}, "run_times": {"this_property": ["Our DFT code, r²SCAN single point with density of states, 2 runs (24 atoms, 100 k-points, 800-point k-mesh for the density of states, spin-polarised): 66 to 90 s each on 16 vCPUs (Intel Xeon).", "Of these, the runs added for the analysis of the shells (methods run: r²SCAN) used 24 vCPU-minutes.", "Of these, the runs added for the analysis of the Fermi level (methods run: r²SCAN) used 18 vCPU-minutes.", "A calculation may also rest on runs that weren't added for it."]}}